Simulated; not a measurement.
{"material": "amorphous SiO₂/largely crystalline HfO₂ with an oxide layer of Ga, at 3.6×10¹⁴ cations/cm²", "family": "thinner and thicker dipole layers between amorphous silica and largely crystalline hafnia", "design": {"dopant": "Ga", "codopant": null, "share": 50, "cations": 4}, "added_cations_1e14_per_cm2": {"Ga": 3.63}, "method": "Learned potentials made this structure. NEP89 quenched the two films, and PET-MAD relaxed them, and then, with every mass set to 25 u, melted the middle of the stack at 5000 K, held it at 3200 K for 4.5 ps, cooled it to 1400 K in 9 ps and then to 100 K, and relaxed it. r²SCAN at 500 eV (PAW, Γ point, dipole correction) then relaxed it for up to 12 steps, towards 0.12 eV/Å. Atoms tagged 0 stayed where the potentials put them, and those tagged 2 moved as one body. The undoped stacks' and crystalline oxides' values were calculated beforehand in the DFT code, with the same PAW files. A threshold shift is the vacuum step of a blank, which is the same stack with a layer of HfO₂, less this stack's. The blank's layer has as many cations as this one. What HSE06 adds to the blank is taken from a blank with eight. No cell was tested for whether bonds still join the silica to the hafnia.", "check_against_measurements": "At this dose the method failed its check. With La, Al and Y, mean shifts from the blank were 0.165 V off, where predicting no shift gives 0.166, though the three came out in the measured order. From the stack with no layer, which wasn't the check's zero, they were 0.05 V off. The measured values were interpolated or scaled from other doses, and the other elements and quantities are unchecked at this one. No measured shift was compared for Ga.", "limits": "There is no silicon channel, gate metal or fixed charge, and the layer was put at the interface by hand. The potentials have no explicit long-range electrostatics. PET-MAD's energies favour large dipoles more than r²SCAN's do, so it probably exaggerates differences between layers. The slab's free faces can set its gap. The melt's height is fixed by an assumed volume for each oxide, which the added thickness mostly repeats.", "note": "This is one small glass. Its step scatters from glass to glass by 0.6 to 1.2 V, depending on the layer, so only the mean of many is a prediction. A state's shares are as the DFT code divides it among the atoms, and another division would give other shares.", "zero_of_the_shifts": "The blank only adds HfO₂ to HfO₂, which should shift nothing, yet its vacuum step lies 0.21 ± 0.05 V from that of the stack with no layer, for an unknown cause. So the zero of these shifts is unsure by about that much, and those from the blank were mostly more negative than the measured ones.", "threshold_shift_of_all_cells_V": {"mean": 0.1, "standard_error": 0.074, "cells": 126, "mean_from_the_stack_with_no_layer": 0.311}, "r2SCAN": {"vacuum_step_hafnia_less_silica_eV": -2.29, "slab_gap_eV": 4.23, "highest_filled_state_shares": {"O": 0.95, "Si": 0.02, "Hf": 0.01, "Ga": 0.01}, "lowest_empty_state_shares": {"O": 0.39, "Si": 0.0, "Hf": 0.61, "Ga": 0.0}, "threshold_shift_V": 0.677, "largest_force_left_eV_per_angstrom": 0.896, "dopants": {"Ga": {"effective_coordination_number": 4.24, "oxygen_bond_angstrom": 1.884, "share_of_its_oxygens_on_Si": 0.4, "share_of_its_oxygens_on_Hf": 0.67}}, "Si_O_Si_bridges": 44, "oxygens_on_one_Si": 8, "O_O_bonds": 0}, "structure_from_the_learned_potentials": {"cell_angstrom": [10.5, 10.5, 27.0], "elements": "O O O O O O Si O O O O Si O Si O O O O O O Si Si O O O Si O O Si Si O O Si O O O Si Si O O O Si O Si O Si O O O O O Si Si Si O O Si Si O Si O Si O Si O O O Si O O O Si O Hf Hf O O Hf O Hf Hf O O Hf O O Hf O O O O O Hf Hf Hf O O O O O O Hf O Hf O O O Hf O Hf O Hf Hf Hf O O Hf O O O O O O Hf O O O O O O O O Hf O O O Hf Hf O O Hf Hf O O Ga Ga O Ga O O Ga O O O", "tags": "0111001010010010101010111001010000101100101101000110011100100100110111011222112211222222211111112221222212221112211111212111122211211221212221111111111111", "positions_angstrom": [[5.513, 0.102, 5.396], [9.824, 0.543, 9.665], [10.309, 5.668, 12.07], [6.234, 7.185, 10.246], [1.048, 9.253, 6.159], [4.401, 6.578, 8.284], [4.317, 3.398, 9.54], [0.268, 1.223, 5.355], [6.253, 2.076, 11.85], [9.171, 1.807, 7.341], [7.974, 6.078, 5.227], [7.592, 1.925, 12.713], [6.774, 4.021, 6.205], [9.333, 6.546, 7.968], [8.818, 1.86, 11.646], [2.059, 8.61, 8.473], [8.875, 9.653, 11.671], [5.366, 3.629, 8.286], [9.603, 6.526, 9.584], [2.837, 3.448, 8.846], [5.075, 7.695, 9.25], [8.251, 4.642, 6.005], [4.344, 4.561, 10.686], [7.504, 5.821, 12.096], [4.977, 6.455, 12.433], [6.03, 10.327, 8.41], [4.247, 4.987, 6.242], [6.26, 0.174, 9.962], [10.263, 1.562, 8.493], [2.33, 8.707, 10.071], [8.074, 7.434, 7.414], [4.642, 2.486, 5.988], [9.298, 1.867, 5.721], [9.106, 3.44, 5.283], [0.45, 0.576, 12.182], [2.879, 0.58, 5.895], [5.366, 0.942, 11.122], [7.991, 9.427, 13.021], [4.71, 0.629, 7.869], [7.489, 8.835, 5.3], [4.571, 3.934, 13.241], [4.408, 0.924, 6.279], [1.245, 7.665, 10.749], [1.935, 0.99, 11.733], [7.22, 0.104, 7.356], [4.071, 5.113, 12.228], [5.75, 8.758, 8.173], [9.016, 5.047, 7.394], [2.831, 7.26, 6.339], [7.474, 0.002, 16.275], [2.308, 10.224, 10.732], [1.318, 0.357, 6.275], [1.547, 7.996, 7.066], [1.533, 3.511, 9.793], [2.527, 5.522, 12.527], [1.29, 5.074, 10.07], [7.268, 7.373, 5.98], [4.265, 6.544, 6.662], [4.372, 1.93, 10.274], [5.257, 3.793, 6.674], [1.049, 0.831, 7.812], [6.415, 6.962, 11.856], [5.643, 7.14, 6.02], [7.098, 10.354, 5.744], [2.819, 1.158, 13.132], [3.888, 8.271, 10.212], [0.276, 7.023, 7.348], [9.622, 0.514, 11.264], [6.883, 8.348, 12.558], [0.187, 2.988, 9.089], [8.124, 0.929, 5.083], [0.36, 6.28, 10.624], [3.988, 2.556, 15.742], [0.46, 2.09, 21.486], [0.461, 7.345, 21.485], [5.713, 3.243, 21.908], [2.316, 2.236, 17.842], [7.54, 1.305, 17.816], [9.214, 8.495, 21.909], [9.211, 9.93, 20.381], [0.409, 1.25, 17.771], [9.203, 5.303, 18.041], [2.206, 8.493, 21.911], [7.46, 7.346, 21.49], [7.46, 0.841, 19.9], [3.96, 0.841, 19.898], [2.211, 4.679, 20.388], [5.711, 8.494, 21.917], [9.211, 6.052, 21.858], [3.971, 5.0, 16.294], [5.412, 8.538, 14.76], [0.352, 2.693, 16.289], [3.935, 6.238, 17.829], [4.069, 9.783, 14.108], [6.014, 9.098, 16.537], [5.726, 4.905, 18.238], [7.464, 3.567, 20.093], [3.961, 6.092, 19.903], [0.464, 6.084, 19.905], [2.271, 10.177, 18.101], [0.462, 3.558, 20.096], [3.96, 7.343, 21.489], [5.708, 0.803, 21.855], [2.21, 9.928, 20.38], [7.826, 3.244, 13.585], [0.46, 8.808, 20.087], [2.213, 6.05, 21.859], [5.712, 4.683, 20.384], [9.21, 10.352, 18.21], [3.972, 1.011, 17.69], [0.092, 8.012, 16.847], [5.71, 9.931, 20.386], [9.214, 4.681, 20.387], [7.312, 6.294, 17.754], [5.51, 7.445, 17.65], [1.91, 3.69, 14.401], [2.177, 3.746, 16.452], [5.659, 10.211, 18.277], [2.209, 3.24, 21.916], [9.816, 4.768, 14.385], [3.961, 3.566, 20.099], [9.21, 2.453, 18.079], [2.24, 4.964, 18.302], [5.707, 3.728, 16.47], [5.603, 2.274, 17.877], [9.21, 0.8, 21.853], [3.962, 8.814, 20.1], [0.46, 0.834, 19.902], [7.516, 2.723, 16.278], [0.424, 10.493, 16.203], [7.46, 6.093, 19.905], [7.27, 5.162, 16.147], [9.221, 9.359, 16.183], [9.211, 3.242, 21.913], [5.709, 6.052, 21.858], [7.477, 0.45, 13.44], [7.461, 2.097, 21.483], [0.655, 6.383, 17.816], [7.46, 8.815, 20.099], [2.209, 0.798, 21.852], [3.96, 2.093, 21.484], [9.24, 3.922, 16.338], [4.446, 0.004, 16.002], [7.843, 8.004, 16.92], [8.597, 4.842, 13.036], [3.415, 2.745, 13.91], [1.808, 2.505, 11.081], [1.007, 4.988, 13.42], [2.478, 8.993, 14.88], [2.435, 7.483, 17.517], [1.767, 9.065, 16.568], [4.813, 10.406, 12.227], [0.694, 5.182, 16.325], [8.851, 8.929, 14.292]]}, "structure_after_r2SCAN": {"cell_angstrom": [10.5, 10.5, 27.0], "elements": "O O O O O O Si O O O O Si O Si O O O O O O Si Si O O O Si O O Si Si O O Si O O O Si Si O O O Si O Si O Si O O O O O Si Si Si O O Si Si O Si O Si O Si O O O Si O O O Si O Hf Hf O O Hf O Hf Hf O O Hf O O Hf O O O O O Hf Hf Hf O O O O O O Hf O Hf O O O Hf O Hf O Hf Hf Hf O O Hf O O O O O O Hf O O O O O O O O Hf O O O Hf Hf O O Hf Hf O O Ga Ga O Ga O O Ga O O O", "tags": "0111001010010010101010111001010000101100101101000110011100100100110111011222112211222222211111112221222212221112211111212111122211211221212221111111111111", "positions_angstrom": [[5.513, 0.102, 5.396], [9.861, 0.387, 9.499], [10.294, 5.737, 12.032], [6.228, 7.145, 10.198], [1.048, 9.253, 6.159], [4.401, 6.578, 8.284], [4.316, 3.448, 9.534], [0.268, 1.223, 5.355], [6.239, 2.083, 11.999], [9.171, 1.807, 7.341], [7.974, 6.078, 5.227], [7.713, 1.844, 12.551], [6.774, 4.021, 6.205], [9.333, 6.546, 7.968], [8.645, 1.687, 11.256], [2.059, 8.61, 8.473], [8.914, 9.463, 11.411], [5.366, 3.629, 8.286], [9.594, 6.543, 9.583], [2.837, 3.448, 8.846], [5.071, 7.698, 9.236], [8.251, 4.642, 6.005], [4.314, 4.603, 10.688], [7.371, 5.582, 11.941], [4.97, 6.481, 12.428], [6.03, 10.327, 8.41], [4.247, 4.987, 6.242], [6.297, 0.234, 9.949], [10.263, 1.562, 8.493], [2.328, 8.704, 10.052], [8.074, 7.434, 7.414], [4.642, 2.486, 5.988], [9.298, 1.867, 5.721], [9.106, 3.44, 5.283], [0.302, 0.611, 12.051], [2.879, 0.58, 5.895], [5.4, 1.006, 11.101], [8.108, 9.282, 12.805], [4.71, 0.629, 7.869], [7.489, 8.835, 5.3], [4.499, 3.97, 13.258], [4.408, 0.924, 6.279], [1.263, 7.67, 10.747], [1.805, 0.986, 11.643], [7.22, 0.104, 7.356], [4.028, 5.178, 12.223], [5.75, 8.758, 8.173], [9.016, 5.047, 7.394], [2.831, 7.26, 6.339], [7.282, 0.133, 15.84], [2.246, 10.217, 10.701], [1.318, 0.357, 6.275], [1.547, 7.996, 7.066], [1.528, 3.524, 9.779], [2.514, 5.61, 12.523], [1.278, 5.086, 10.041], [7.268, 7.373, 5.98], [4.265, 6.544, 6.662], [4.42, 2.004, 10.286], [5.257, 3.793, 6.674], [1.049, 0.831, 7.812], [6.414, 6.853, 11.785], [5.643, 7.14, 6.02], [7.098, 10.354, 5.744], [2.701, 1.124, 13.021], [3.894, 8.295, 10.205], [0.276, 7.023, 7.348], [9.553, 0.388, 11.051], [6.968, 8.199, 12.502], [0.16, 2.967, 9.14], [8.124, 0.929, 5.083], [0.371, 6.307, 10.588], [3.722, 2.644, 15.517], [0.256, 2.351, 21.044], [0.256, 7.606, 21.043], [5.509, 3.504, 21.466], [2.08, 2.438, 17.498], [7.205, 1.447, 17.372], [9.01, 8.755, 21.467], [9.007, 10.191, 19.939], [0.133, 1.599, 17.395], [9.059, 5.516, 17.46], [2.001, 8.753, 21.469], [7.256, 7.607, 21.048], [7.256, 1.102, 19.458], [3.756, 1.101, 19.456], [2.006, 4.94, 19.946], [5.507, 8.755, 21.475], [9.007, 6.313, 21.416], [3.8, 5.202, 15.882], [5.188, 8.508, 14.511], [0.124, 3.286, 16.176], [3.741, 6.481, 17.394], [3.845, 9.731, 13.824], [5.827, 9.237, 16.179], [5.518, 5.127, 17.822], [7.26, 3.828, 19.651], [3.756, 6.353, 19.461], [0.259, 6.344, 19.463], [2.103, 10.403, 17.709], [0.258, 3.818, 19.654], [3.756, 7.604, 21.047], [5.503, 1.064, 21.413], [2.005, 10.189, 19.938], [8.338, 3.087, 13.38], [0.256, 9.068, 19.644], [2.009, 6.311, 21.417], [5.508, 4.944, 19.942], [8.981, 10.581, 17.819], [3.741, 1.226, 17.261], [-0.083, 8.298, 16.612], [5.506, 10.192, 19.943], [9.01, 4.942, 19.945], [7.13, 6.479, 17.326], [5.351, 7.656, 17.364], [1.64, 3.629, 14.078], [2.055, 3.934, 16.061], [5.493, 10.468, 17.85], [2.004, 3.5, 21.474], [9.591, 5.109, 14.356], [3.757, 3.827, 19.657], [8.822, 2.636, 17.603], [2.006, 5.186, 17.844], [5.42, 3.914, 16.049], [5.354, 2.508, 17.53], [9.005, 1.061, 21.411], [3.757, 9.075, 19.658], [0.256, 1.094, 19.459], [7.11, 2.784, 15.749], [0.211, 10.845, 15.844], [7.255, 6.354, 19.463], [6.993, 5.302, 15.74], [9.063, 9.575, 15.853], [9.007, 3.503, 21.471], [5.504, 6.313, 21.416], [7.678, 0.334, 13.215], [7.257, 2.358, 21.04], [0.49, 6.538, 17.228], [7.256, 9.075, 19.656], [2.005, 1.059, 21.41], [3.755, 2.354, 21.042], [8.74, 4.016, 15.853], [4.247, 0.117, 15.609], [7.659, 8.162, 16.479], [8.717, 4.849, 12.787], [3.202, 2.778, 13.637], [1.808, 2.52, 11.062], [0.978, 5.294, 13.539], [2.185, 9.06, 14.58], [2.246, 7.738, 17.256], [1.561, 9.298, 16.263], [4.776, 10.427, 12.11], [1.129, 5.785, 15.508], [9.032, 8.826, 14.035]]}, "run_times": ["melt and quench of 2 cells with the learned potential PET-MAD, 64 runs (154 atoms): 1,950 to 4,652 s each on 4 vCPUs (AMD EPYC, Intel Xeon).", "r²SCAN relaxation, 128 runs (154 atoms): 86 to 663 s each on 16 vCPUs (AMD EPYC, Intel Xeon).", "HSE06 single point, 4 runs (154 atoms): 330 to 685 s each on 16 vCPUs (AMD EPYC, Intel Xeon)."]}